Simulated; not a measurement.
{"formula": "FeCoB", "space_group": "Fmmm", "property": "optical response and colour of a metal", "method": {"name": "r²SCAN", "program": "dft", "known_error": "In our tests on 21 metals, its reflectance near 633 nm missed the measured one by 4 percentage points in the median, but by 19 to 28 in copper, TiN and AuAl₂, and in an earlier test by 38 in VN."}, "notes": ["The spectrum is that of independent particles, without local fields or spin–orbit coupling. The free electrons' damping isn't calculated, but taken as 0.1 eV. The transitions between bands are smeared by 0.1 eV, and their lifetimes, which would smooth peaks and dips, are left out.", "A reflectance is a flat surface's at normal incidence, and the colour is that of its mirror reflection in daylight. They and ε are means over polarisations. The film is free-standing and has that mean ε, and the sunlight is AM1.5G. The sphere is far smaller than the wavelength, and a value for a range is a mean over photon energy.", "These are the figures of the magnetic order that is given, and can change much with that order. The plasma energy and colour can be far off if the moments are false.", "The lowest plasmon is taken as the first energy at which ε₁ rises through zero with an ε₂ under 2, or under 5 if that zero is sharp. The strongest peak of energy loss can lie far higher. Over 8 eV ε₁ often grazes zero, so the plasmon can be many eV wide, and another zero could have counted. Its energy hasn't been tested against measurement.", "The remaining notes are on the crystal's structure and ground state.", "r²SCAN puts the magnetic metals Cr, Fe and Co too low in energy beside many of their compounds, so one that has been made can seem unstable, most of all where that element is among its competing phases.", "r²SCAN can give a metal moments that are too large, or that the real one lacks, and can choose the wrong order."], "structure": {"cell": {"a": 4.163, "b": 7.084, "c": 7.185}, "sites": [["Fe", "8h", 0, 0.1645, 0], ["Co", "8i", 0, 0, 0.3334], ["B", "8f", 0.25, 0.25, 0.25]], "relaxed_in": "r²SCAN", "starting_structure": "a calculated one from the Materials Project"}, "values": {"unscreened_plasma_energy_of_free_electrons_eV": 4.56, "polarisation_of_plasmon_and_onset": "none, as they are those of the mean ε", "lowest_plasmon_eV": 23.77, "interband_onset_eV": null, "reflectance_percent": {"450 nm": 53, "550 nm": 52, "633 nm": 56, "650 nm": 57}, "permittivity_at_633_nm": {"ε1": -2.3, "ε2": 21}, "interband_ε2": {"0.5 eV": 53, "0.75 eV": 50, "1 eV": 41, "1.25 eV": 34, "1.5 eV": 30, "2 eV": 20, "3 eV": 19, "5 eV": 8.5}, "plasmonic_quality_−ε1/ε2_at_633_nm": 0.11, "colour_CIELAB": {"L*": 78, "a*": 2, "b*": 0, "C*": 2}, "sunlight_absorbed_by_an_opaque_piece_percent": 40, "daylight_through_a_10_nm_film_percent": 23, "width_of_hyperbolic_range_eV": 0.0, "absorption_of_a_small_sphere_in_water_um2_per_um3": {"400 to 700 nm": 13, "700 to 1350 nm": 4.5}, "mean_interband_ε2_from_800_to_2500_nm": 42}, "ground_state": {"method": "r²SCAN", "program": "dft", "energy_above_hull_meV_per_atom": 45, "magnetic_order": "ferromagnetic"}, "notes_on_the_results": {"notes": ["The free electrons' plasma energy is 4.56 eV (4.6 along a, 4.6 along b and 4.5 along c). The mean ε₁ first rises through zero at 2.13 eV, but with an ε₂ of 19 that is too damped to count as a plasmon. The lowest zero that is sharp, or has little loss, is the plasmon at 23.77 eV.", "The mean ε₂ of the transitions between bands is already over 1 at 0.3 eV, the lowest energy that is looked at, so no onset is given. A clear window, in which it stays under 1 just above the plasmon, is looked for only where the plasmon lies under 5 eV.", "At 633 nm, by axis, ε is 1.2 + 16i along a, −4.9 + 26i along b and −3.3 + 22i along c. Depending on the polarisation, it reflects 49% along a, 61% along b and 58% along c, a contrast of 12 points.", "The absorption of a small sphere of it in water has no strong, clear peak between 0.5 and 5 eV, but rises to 57 μm² per μm³ by 5 eV. The sphere's plasmon needs ε₁ near −3.5 and a small ε₂.", "From 5.52 eV to 8 eV, the highest that is looked at, ε₁ is negative for one polarisation and positive for another, and that is the widest of several such stretches. But to count as hyperbolic it has to be larger in size than ε₂ in both, and no such range is 0.05 eV wide. Within that stretch it comes nearest at 6.60 eV, where ε is 1.5 + 6.4i along a, −2.8 + 6.3i along b and −1.7 + 6.2i along c."]}, "run_times": {"this_property": ["r²SCAN single point with independent-particle optics (6 atoms, 12×12×12 k-mesh, 40 empty bands, spin-polarised): 17 min on 4 vCPUs (Intel Xeon 6975P-C)."]}}